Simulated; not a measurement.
{"formula": "NiRh2", "space_group": "P4/nmm", "property": "electric field gradients and quadrupole couplings", "method": {"name": "r²SCAN", "program": "our DFT code", "known_error": "In our tests on 74 crystals, none a known magnet or with a U, 83 quadrupole couplings lay typically 10% from the measured ones, but small ones can be far off, and in four salts with nearly degenerate d orbitals Fe's Mössbauer splittings were mostly 1.6 to 3 times too large."}, "notes": ["The gradients are for atoms at rest. Vzz is the tensor's principal value of largest size. A coupling is the size of eQVzz/h, for the isotope's tabulated quadrupole moment Q (Stone, IAEA, INDC(NDS)-0833, 2021). A site's number counts its element's sites in the structure's order.", "The gradient at Ni is less sure than the known error says. In our repeats of gradients over 0.3 × 10²¹ V/m² that passed our other checks, our DFT code's and VASP's sizes differed by over a quarter at 17 of 48 sites of Ni and 12 of 44 of Ir, against 4% of all others.", "The gradients are those of the magnetic state, whose order, uneven filling of the orbitals or slight distortion can give a site a gradient or an asymmetry that the structure's symmetry forbids. Where it makes a site's atoms differ, the largest is given. An NQR line leaves out the hyperfine field of that order, which would split it.", "The remaining notes are on the crystal's structure and ground state.", "r²SCAN can give a metal moments that are too large, or that the real one lacks, and can choose the wrong order."], "caution": "Some of these results are doubtful; see the notes after them.", "values": {"sites": {"Ni": {"Vzz_1e21_V_per_m2": -2.21, "asymmetry": 0.0, "Vzz_axis": "along c", "isotope": "61Ni", "quadrupole_coupling_size_MHz": 8.64, "highest_NQR_line_MHz": 4.32}, "Rh1": {"Vzz_1e21_V_per_m2": null}, "Rh2": {"Vzz_1e21_V_per_m2": 0.02}}}, "structure": {"origin_choice": 2, "cell": {"a": 2.657, "c": 10.873}, "sites": [["Ni", "2c", 0.25, 0.25, 0.0737], ["Rh", "2c", 0.25, 0.25, 0.4121], ["Rh", "2c", 0.25, 0.25, 0.7645]], "relaxed_in": "r²SCAN", "starting_structure": "a calculated one from the Alexandria database"}, "ground_state": {"method": "r²SCAN", "program": "our DFT code", "energy_above_hull_meV_per_atom": 34, "magnetic_order": "ferromagnetic", "kind_of_order_is_decided_in_this_method": false}, "notes_on_the_results": {"notes": ["In 10²¹ V/m², Vzz comes out as +0.12 (asymmetry 0.00) at Rh1. That isn't given as a value, since it changes much with the k-points.", "By Löwdin's projections, Ni's d orbitals hold 8.73 electrons, and dxy + dx²−y² − (dxz + dyz)/2 − dz² is −0.06, with z along the axis of Vzz. These counts move charge from anions to cations, so they compare only between sites with like neighbours, and to about 0.03 electron. A positive imbalance makes Vzz more positive, but uneven p orbitals, which aren't counted, often outweigh it.", "At Rh2, a coarser mesh of k-points may change the gradient by up to a quarter, or by 0.04 × 10²¹ V/m² where it is small.", "At Rh2 the asymmetry comes out as 0.00. Only Vzz is given as a value, and it shows only that the gradient is near zero, since in a metal so small a one may be mostly the k-mesh's noise.", "The remaining notes are on the crystal's structure and ground state.", "The magnetic order is undecided, since the lowest states are too close to rank with confidence."]}, "run_times": {"this_property": ["Our DFT code, r²SCAN single point with electric field gradients, 2 runs (6 atoms, spin-polarised): 13 s (2,312 k-points) and 29 s (5,120 k-points) on 16 vCPUs (AMD EPYC).", "Our DFT code, r²SCAN single point (6 atoms, 1,352 k-points, spin-polarised): 87 s on 4 vCPUs (Intel Xeon).", "Together these used 17 vCPU-minutes."]}}